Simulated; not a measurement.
{"formula": "Sr2TiO4", "space_group": "I4/mmm", "property": "the gap and the moments in a hybrid functional", "method": {"name": "a hybrid functional, starting from the crystal as relaxed in r²SCAN", "program": "dft", "settings": {"hybrid": "r2SCANh"}, "run_in": "r²SCANh", "as_run": ["The DFT code calculated the crystal as relaxed in r²SCAN, with no atom moved, in r²SCANh, which has 10% exact exchange at every range, with the rest of exchange and correlation from r²SCAN."], "in_general": "Bands and any moments are made self-consistent in the hybrid from the ground state's magnetic order, with atoms held and without spin–orbit coupling. The less a crystal screens, the more exact exchange it needs. In our tests against 125 nonmagnetic solids' measured gaps, HSE06 was mostly nearer where PBE0 gave under 5 eV, which averaged 0.5 too wide. PBE0 was nearer above. Beyond 6.5 eV both fell short. The DFT code gives the levels and the moments, and our own scripts find the band edges among them."}, "notes": ["The DFT code calculated the crystal as relaxed in r²SCAN, with no atom moved, in r²SCANh, which has 10% exact exchange at every range, with the rest of exchange and correlation from r²SCAN."], "structure": {"cell": {"a": 3.889, "c": 12.586}, "sites": [["Sr", "4e", 0, 0, 0.3547], ["Ti", "2a", 0, 0, 0], ["O", "4c", 0, 0.5, 0], ["O", "4e", 0, 0, 0.1578]], "relaxed_in": "r²SCAN", "starting_structure": "a measured one from the Crystallography Open Database"}, "values": {"band_gap_by_r²SCANh_in_eV": 3.26}, "notes_on_the_results": {"notes": ["Band gap (r²SCANh): 3.26 eV, indirect, from the zone-boundary point k = (0.5, 0.5, 0) to Γ. The least direct gap is 3.43 eV, at Γ. r²SCAN's own gap is 2.43 eV, and its least direct gap is 2.59 eV. Here k is in the reciprocal axes of the conventional cell."]}, "run_times": {"this_calculation": ["r²SCANh single point with band energies (7 atoms, 147 k-points, bands at 7 k-points): 32 s on 16 vCPUs (AMD EPYC)."]}}